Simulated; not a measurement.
{"material": "amorphous Mg₀.₈Si₀.₂O₁.₂ on 4H-SiC", "family": "amorphous insulators on GaN and silicon carbide", "design": {"channel": "4H-SiC", "host": "Mg", "guest": "Si", "share": 0.2, "nitrogen": 0}, "what": "one periodic stack of amorphous Mg₀.₈Si₀.₂O₁.₂ and 4H-SiC(0001), with two interfaces", "formula": "Mg44C120H24O78Si131", "method": "Quenched from the melt with the learned potential PET-MAD, and partly relaxed in r²SCAN with the channel's inner planes held. The barriers use this stack's line-up, HSE06 edges for the channel, and dielectric-dependent PBE0 edges for the vibrating glass. The channel is two mirrored halves, whose backs are capped with hydrogen and face each other across a gap.", "check_against_measurements": {"summary": "Barriers for holes were compared with 18 photoemission values from three groups, mostly of simple oxides on GaN. A change of insulator within one group's values was 0.63 eV off, against 1.03 eV for predicting no change, but among the metal oxides alone it was hardly better than predicting no change. Barriers for electrons failed the same check (1.6 eV off, no better than no change), and oxynitrides, the interface's own dipole and the other properties are unchecked.", "properties": {"barrier for holes": {"bar": "missed, with an error in a change of 0.63 eV, where 0.5 was allowed and predicting no change gives 1.03", "least_change_taken_as_resolved": "0.65 eV"}}, "failed": {"barrier for electrons": "an error in a change of 1.63 eV, against a bar of 0.50 and 1.60 for predicting no change"}}, "known_limit": "Against 12 measured cases on GaN and SiC, ten of this method's conduction edges were within about 0.8 eV, as often high as low. MgO's was about 3 eV too low, and that of an oxide of Al and Ti 1.5 eV too high. So a change in the barrier for electrons between insulators was no better than predicting none.", "caveats": ["By our own rule, a cell is partly crystallised if its cations' strongest Bragg peak is over half a perfect crystal's. Glassy ones have 0.15 to 0.4 of it, and some lie between.", "The hybrid's gaps of these glasses can miss those of real films by about 2 eV either way. Silica's is 9.9 eV against a measured 8.9 (Afanas'ev and Stesmans, 2000), and MgO's barriers on GaN are 2.3 eV for holes and 0.1 for electrons, against a measured 1.2 and 2.8 (Supardan and colleagues, 2019)."], "why_null": "On GaN, this method put the conduction edge about 3 eV too low for MgO, and 1.5 eV too high for an oxide of Al and Ti, so it gives no barrier for electrons for insulators like those.", "quench_ps": 13.8, "partly_crystallised": false, "strongest_bragg_peak_of_the_cations": 0.199, "barriers_ev": {"electrons": null, "holes": 3.606}, "r2scan_gap_at_one_k_point_ev": 2.393, "largest_force_left_ev_angstrom": 0.109, "structure_from_learned_potential": {"lattice_angstrom": [[9.228, 5.328, 0.0], [-9.228, 5.328, 0.0], [0.0, 0.0, 45.614]], "sites_fractional": [["Si", 0.0096, 0.5093, 0.6022], ["Si", 0.169, 0.8333, 0.5994], ["Si", 0.997, 0.9963, 0.6007], ["Si", 0.1658, 0.3287, 0.6008], ["Si", 0.3331, 0.6697, 0.5997], ["Si", 0.3387, 0.1666, 0.5992], ["Si", 0.4945, 0.4981, 0.6015], ["Si", 0.6665, 0.8329, 0.6014], ["Si", 0.5009, 0.0023, 0.6004], ["Si", 0.6702, 0.3377, 0.6016], ["Si", 0.8322, 0.6608, 0.6018], ["Si", 0.8332, 0.1689, 0.6028], ["C", 0.1693, 0.6694, 0.5857], ["C", 0.3339, 0.999, 0.5858], ["C", 0.1666, 0.1636, 0.5871], ["C", 0.3303, 0.4992, 0.5872], ["C", 0.5015, 0.8345, 0.5869], ["C", 0.5036, 0.3371, 0.587], ["C", 0.6666, 0.6645, 0.5882], ["C", 0.8327, 0.0015, 0.5876], ["C", 0.6684, 0.1702, 0.588], ["C", 0.838, 0.5006, 0.5877], ["C", 0.9979, 0.8297, 0.5878], ["C", 0.0014, 0.3359, 0.5887], ["Si", 0.1669, 0.6668, 0.545], ["Si", 0.3334, 0.9995, 0.545], ["Si", 0.1663, 0.1661, 0.5456], ["Si", 0.3327, 0.4997, 0.5456], ["Si", 0.5003, 0.8336, 0.5456], ["Si", 0.5011, 0.3345, 0.5456], ["Si", 0.6667, 0.6661, 0.5461], ["Si", 0.8329, 0.0005, 0.546], ["Si", 0.6672, 0.1675, 0.5461], ["Si", 0.8342, 0.5001, 0.5459], ["Si", 0.9991, 0.8324, 0.5458], ["Si", 0.0, 0.3339, 0.5463], ["C", 0.1667, 0.5, 0.5319], ["C", 0.3333, 0.8333, 0.5319], ["C", 0.1667, 1.0, 0.5319], ["C", 0.3333, 0.3333, 0.5319], ["C", 0.5, 0.6667, 0.5319], ["C", 0.5, 0.1667, 0.5319], ["C", 0.6667, 0.5, 0.5319], ["C", 0.8333, 0.8333, 0.5319], ["C", 0.6667, 1.0, 0.5319], ["C", 0.8333, 0.3333, 0.5319], ["C", 0.0, 0.6667, 0.5319], ["C", 0.0, 0.1667, 0.5319], ["Si", 0.1667, 0.5, 0.4904], ["Si", 0.3333, 0.8333, 0.4904], ["Si", 0.1667, 1.0, 0.4904], ["Si", 0.3333, 0.3333, 0.4904], ["Si", 0.5, 0.6667, 0.4904], ["Si", 0.5, 0.1667, 0.4904], ["Si", 0.6667, 0.5, 0.4904], ["Si", 0.8333, 0.8333, 0.4904], ["Si", 0.6667, 1.0, 0.4904], ["Si", 0.8333, 0.3333, 0.4904], ["Si", 0.0, 0.6667, 0.4904], ["Si", 0.0, 0.1667, 0.4904], ["C", 0.1667, 0.6667, 0.4766], ["C", 0.3333, 0.0, 0.4766], ["C", 0.1667, 0.1667, 0.4766], ["C", 0.3333, 0.5, 0.4766], ["C", 0.5, 0.8333, 0.4766], ["C", 0.5, 0.3333, 0.4766], ["C", 0.6667, 0.6667, 0.4766], ["C", 0.8333, 0.0, 0.4766], ["C", 0.6667, 0.1667, 0.4766], ["C", 0.8333, 0.5, 0.4766], ["C", 0.0, 0.8333, 0.4766], ["C", 0.0, 0.3333, 0.4766], ["Si", 0.1667, 0.6667, 0.4352], ["Si", 0.3333, 0.0, 0.4352], ["Si", 0.1667, 0.1667, 0.4352], ["Si", 0.3333, 0.5, 0.4352], ["Si", 0.5, 0.8333, 0.4352], ["Si", 0.5, 0.3333, 0.4352], ["Si", 0.6667, 0.6667, 0.4352], ["Si", 0.8333, 0.0, 0.4352], ["Si", 0.6667, 0.1667, 0.4352], ["Si", 0.8333, 0.5, 0.4352], ["Si", 0.0, 0.8333, 0.4352], ["Si", 0.0, 0.3333, 0.4352], ["C", 1.0, 0.5, 0.4215], ["C", 0.1667, 0.8333, 0.4215], ["C", 0.0, 0.0, 0.4215], ["C", 0.1667, 0.3333, 0.4215], ["C", 0.3333, 0.6667, 0.4215], ["C", 0.3333, 0.1667, 0.4215], ["C", 0.5, 0.5, 0.4215], ["C", 0.6667, 0.8333, 0.4215], ["C", 0.5, 1.0, 0.4215], ["C", 0.6667, 0.3333, 0.4215], ["C", 0.8333, 0.6667, 0.4215], ["C", 0.8333, 0.1667, 0.4215], ["Si", 1.0, 0.5, 0.38], ["Si", 0.1667, 0.8333, 0.38], ["Si", 0.0, 0.0, 0.38], ["Si", 0.1667, 0.3333, 0.38], ["Si", 0.3333, 0.6667, 0.38], ["Si", 0.3333, 0.1667, 0.38], ["Si", 0.5, 0.5, 0.38], ["Si", 0.6667, 0.8333, 0.38], ["Si", 0.5, 1.0, 0.38], ["Si", 0.6667, 0.3333, 0.38], ["Si", 0.8333, 0.6667, 0.38], ["Si", 0.8333, 0.1667, 0.38], ["C", 0.1667, 0.6667, 0.3662], ["C", 0.3333, 0.0, 0.3662], ["C", 0.1667, 0.1667, 0.3662], ["C", 0.3333, 0.5, 0.3662], ["C", 0.5, 0.8333, 0.3662], ["C", 0.5, 0.3333, 0.3662], ["C", 0.6667, 0.6667, 0.3662], ["C", 0.8333, 0.0, 0.3662], ["C", 0.6667, 0.1667, 0.3662], ["C", 0.8333, 0.5, 0.3662], ["C", 0.0, 0.8333, 0.3662], ["C", 0.0, 0.3333, 0.3662], ["H", 0.1667, 0.6667, 0.3427], ["H", 0.3333, 0.0, 0.3427], ["H", 0.1667, 0.1667, 0.3427], ["H", 0.3333, 0.5, 0.3427], ["H", 0.5, 0.8333, 0.3427], ["H", 0.5, 0.3333, 0.3427], ["H", 0.6667, 0.6667, 0.3427], ["H", 0.8333, 0.0, 0.3427], ["H", 0.6667, 0.1667, 0.3427], ["H", 0.8333, 0.5, 0.3427], ["H", 0.0, 0.8333, 0.3427], ["H", 0.0, 0.3333, 0.3427], ["Si", 0.0039, 0.4984, 0.9995], ["Si", 0.1649, 0.8335, 0.9982], ["Si", 0.9967, 0.9982, 0.0002], ["Si", 0.1672, 0.3351, 0.0009], ["Si", 0.3365, 0.6714, 0.9989], ["Si", 0.3322, 0.1668, 0.9992], ["Si", 0.5036, 0.5016, 0.001], ["Si", 0.6699, 0.8347, 0.0004], ["Si", 0.4992, 0.004, 0.9994], ["Si", 0.6676, 0.3352, 0.9987], ["Si", 0.8339, 0.6681, 0.9996], ["Si", 0.8301, 0.165, 0.9988], ["C", 0.1684, 0.6678, 0.0128], ["C", 0.3326, 0.0014, 0.0131], ["C", 0.1668, 0.167, 0.0132], ["C", 0.3346, 0.5028, 0.0135], ["C", 0.5018, 0.8375, 0.013], ["C", 0.5001, 0.3319, 0.0133], ["C", 0.6684, 0.6679, 0.0143], ["C", 0.8331, 0.0018, 0.0141], ["C", 0.666, 0.1687, 0.013], ["C", 0.8348, 0.5003, 0.0128], ["C", 0.9996, 0.8333, 0.0137], ["C", 0.999, 0.3306, 0.0138], ["Si", 0.167, 0.667, 0.0546], ["Si", 0.3332, 0.0003, 0.0548], ["Si", 0.1668, 0.1665, 0.055], ["Si", 0.3334, 0.5009, 0.0551], ["Si", 0.5001, 0.8341, 0.0548], ["Si", 0.5001, 0.3326, 0.055], ["Si", 0.6673, 0.6671, 0.0554], ["Si", 0.8333, 0.0005, 0.0552], ["Si", 0.6665, 0.1671, 0.0548], ["Si", 0.8335, 0.5, 0.0547], ["Si", 0.9999, 0.8331, 0.0549], ["Si", 0.9996, 0.3326, 0.0551], ["C", 0.1667, 0.5, 0.0689], ["C", 0.3333, 0.8333, 0.0689], ["C", 0.1667, 1.0, 0.0689], ["C", 0.3333, 0.3333, 0.0689], ["C", 0.5, 0.6667, 0.0689], ["C", 0.5, 0.1667, 0.0689], ["C", 0.6667, 0.5, 0.0689], ["C", 0.8333, 0.8333, 0.0689], ["C", 0.6667, 1.0, 0.0689], ["C", 0.8333, 0.3333, 0.0689], ["C", 0.0, 0.6667, 0.0689], ["C", 0.0, 0.1667, 0.0689], ["Si", 0.1667, 0.5, 0.1104], ["Si", 0.3333, 0.8333, 0.1104], ["Si", 0.1667, 1.0, 0.1104], ["Si", 0.3333, 0.3333, 0.1104], ["Si", 0.5, 0.6667, 0.1104], ["Si", 0.5, 0.1667, 0.1104], ["Si", 0.6667, 0.5, 0.1104], ["Si", 0.8333, 0.8333, 0.1104], ["Si", 0.6667, 1.0, 0.1104], ["Si", 0.8333, 0.3333, 0.1104], ["Si", 0.0, 0.6667, 0.1104], ["Si", 0.0, 0.1667, 0.1104], ["C", 0.1667, 0.6667, 0.1242], ["C", 0.3333, 0.0, 0.1242], ["C", 0.1667, 0.1667, 0.1242], ["C", 0.3333, 0.5, 0.1242], ["C", 0.5, 0.8333, 0.1242], ["C", 0.5, 0.3333, 0.1242], ["C", 0.6667, 0.6667, 0.1242], ["C", 0.8333, 0.0, 0.1242], ["C", 0.6667, 0.1667, 0.1242], ["C", 0.8333, 0.5, 0.1242], ["C", 0.0, 0.8333, 0.1242], ["C", 0.0, 0.3333, 0.1242], ["Si", 0.1667, 0.6667, 0.1656], ["Si", 0.3333, 0.0, 0.1656], ["Si", 0.1667, 0.1667, 0.1656], ["Si", 0.3333, 0.5, 0.1656], ["Si", 0.5, 0.8333, 0.1656], ["Si", 0.5, 0.3333, 0.1656], ["Si", 0.6667, 0.6667, 0.1656], ["Si", 0.8333, 0.0, 0.1656], ["Si", 0.6667, 0.1667, 0.1656], ["Si", 0.8333, 0.5, 0.1656], ["Si", 0.0, 0.8333, 0.1656], ["Si", 0.0, 0.3333, 0.1656], ["C", 1.0, 0.5, 0.1793], ["C", 0.1667, 0.8333, 0.1793], ["C", 0.0, 0.0, 0.1793], ["C", 0.1667, 0.3333, 0.1793], ["C", 0.3333, 0.6667, 0.1793], ["C", 0.3333, 0.1667, 0.1793], ["C", 0.5, 0.5, 0.1793], ["C", 0.6667, 0.8333, 0.1793], ["C", 0.5, 1.0, 0.1793], ["C", 0.6667, 0.3333, 0.1793], ["C", 0.8333, 0.6667, 0.1793], ["C", 0.8333, 0.1667, 0.1793], ["Si", 1.0, 0.5, 0.2208], ["Si", 0.1667, 0.8333, 0.2208], ["Si", 0.0, 0.0, 0.2208], ["Si", 0.1667, 0.3333, 0.2208], ["Si", 0.3333, 0.6667, 0.2208], ["Si", 0.3333, 0.1667, 0.2208], ["Si", 0.5, 0.5, 0.2208], ["Si", 0.6667, 0.8333, 0.2208], ["Si", 0.5, 1.0, 0.2208], ["Si", 0.6667, 0.3333, 0.2208], ["Si", 0.8333, 0.6667, 0.2208], ["Si", 0.8333, 0.1667, 0.2208], ["C", 0.1667, 0.6667, 0.2346], ["C", 0.3333, 0.0, 0.2346], ["C", 0.1667, 0.1667, 0.2346], ["C", 0.3333, 0.5, 0.2346], ["C", 0.5, 0.8333, 0.2346], ["C", 0.5, 0.3333, 0.2346], ["C", 0.6667, 0.6667, 0.2346], ["C", 0.8333, 0.0, 0.2346], ["C", 0.6667, 0.1667, 0.2346], ["C", 0.8333, 0.5, 0.2346], ["C", 0.0, 0.8333, 0.2346], ["C", 0.0, 0.3333, 0.2346], ["H", 0.1667, 0.6667, 0.2581], ["H", 0.3333, 0.0, 0.2581], ["H", 0.1667, 0.1667, 0.2581], ["H", 0.3333, 0.5, 0.2581], ["H", 0.5, 0.8333, 0.2581], ["H", 0.5, 0.3333, 0.2581], ["H", 0.6667, 0.6667, 0.2581], ["H", 0.8333, 0.0, 0.2581], ["H", 0.6667, 0.1667, 0.2581], ["H", 0.8333, 0.5, 0.2581], ["H", 0.0, 0.8333, 0.2581], ["H", 0.0, 0.3333, 0.2581], ["O", 0.1681, 0.3149, 0.6373], ["Si", 0.4625, 0.1553, 0.7538], ["Mg", 0.4915, 0.3438, 0.9397], ["Mg", 0.3219, 0.8344, 0.7226], ["Si", 0.6366, 0.8903, 0.8853], ["O", 0.1974, 0.0571, 0.6796], ["O", 0.3028, 0.3895, 0.6908], ["O", 0.059, 0.0499, 0.8468], ["Mg", 0.9696, 0.0349, 0.8862], ["O", 0.7011, 0.6845, 0.8417], ["O", 0.3558, 0.6782, 0.9627], ["O", 0.7846, 0.741, 0.7876], ["Mg", 0.5147, 0.1208, 0.8247], ["O", 0.4314, 0.2396, 0.8513], ["Mg", 0.9031, 0.0479, 0.7301], ["O", 0.9894, 0.9971, 0.9645], ["O", 0.9872, 0.9866, 0.6366], ["Si", 0.7743, 0.4868, 0.6627], ["Si", 0.6086, 0.8564, 0.7096], ["O", 0.3514, 0.5033, 0.8545], ["O", 0.5109, 0.5113, 0.8022], ["O", 0.9539, 0.3686, 0.7802], ["O", 0.0188, 0.7611, 0.8619], ["O", 0.6508, 0.4519, 0.8797], ["Si", 0.0595, 0.7961, 0.8967], ["Mg", 0.2599, 0.8282, 0.7965], ["O", 0.0439, 0.9929, 0.7446], ["Mg", 0.1458, 0.1569, 0.945], ["O", 0.0026, 0.4832, 0.964], ["O", 0.3114, 0.8228, 0.6793], ["O", 0.8641, 0.5807, 0.7458], ["Mg", 0.8312, 0.8272, 0.942], ["O", 0.667, 0.3401, 0.9616], ["O", 0.3965, 0.4334, 0.9123], ["O", 0.7432, 0.8531, 0.7249], ["Si", 0.855, 0.1968, 0.7873], ["O", 0.6756, 0.5268, 0.684], ["O", 0.214, 0.2507, 0.8071], ["Mg", 0.673, 0.4852, 0.7261], ["Mg", 0.3385, 0.0038, 0.6583], ["O", 0.6534, 0.8204, 0.6369], ["Mg", 0.5453, 0.5726, 0.8837], ["O", 0.9584, 0.1903, 0.6976], ["O", 0.2356, 0.889, 0.9012], ["Mg", 0.4067, 0.9305, 0.8755], ["O", 0.8346, 0.4117, 0.6862], ["Mg", 0.1573, 0.5408, 0.772], ["O", 0.7567, 0.5025, 0.8126], ["Mg", 0.4995, 0.8493, 0.6574], ["O", 0.4973, 0.8262, 0.7376], ["Mg", 0.7853, 0.2027, 0.6787], ["Si", 0.5515, 0.2743, 0.8776], ["O", 0.1696, 0.3374, 0.9641], ["Mg", 0.5845, 0.9667, 0.7719], ["O", 0.6595, 0.7714, 0.9032], ["Mg", 0.321, 0.9908, 0.9409], ["O", 0.1714, 0.8301, 0.6359], ["O", 0.4599, 0.051, 0.7811], ["Mg", 0.9917, 0.3097, 0.9418], ["Mg", 0.8573, 0.5153, 0.9463], ["O", 0.0437, 0.2922, 0.8471], ["O", 0.9746, 0.6229, 0.9091], ["Mg", 0.1474, 0.927, 0.8381], ["O", 0.4987, 0.0092, 0.9624], ["Mg", 0.9697, 0.7811, 0.7642], ["Mg", 0.387, 0.3712, 0.8321], ["Mg", 0.8285, 0.575, 0.8543], ["O", 0.9329, 0.1078, 0.8036], ["Mg", 0.6355, 0.7374, 0.7615], ["O", 0.622, 0.1808, 0.8635], ["O", 0.0342, 0.5459, 0.6377], ["Mg", 0.1276, 0.3723, 0.7089], ["Mg", 0.1579, 0.0784, 0.7798], ["O", 0.7846, 0.0043, 0.8661], ["Mg", 0.1487, 0.5112, 0.8461], ["O", 0.3376, 0.9396, 0.8358], ["O", 0.3919, 0.0466, 0.726], ["O", 0.5035, 0.4954, 0.9656], ["O", 0.3601, 0.1666, 0.634], ["O", 0.5194, 0.7112, 0.6884], ["Si", 0.6856, 0.6057, 0.8098], ["Mg", 0.2221, 0.3765, 0.8891], ["O", 0.8309, 0.6665, 0.9635], ["O", 0.1403, 0.5071, 0.8929], ["Mg", 0.9944, 0.1496, 0.6571], ["Si", 0.0692, 0.1818, 0.8276], ["O", 0.4719, 0.4939, 0.6374], ["Mg", 0.3483, 0.5069, 0.9472], ["O", 0.0689, 0.2063, 0.9106], ["O", 0.1679, 0.7121, 0.7509], ["O", 0.59, 0.8271, 0.7982], ["O", 0.0337, 0.7077, 0.682], ["O", 0.8238, 0.6425, 0.6394], ["O", 0.7866, 0.0993, 0.7584], ["Mg", 0.3803, 0.4076, 0.7673], ["Mg", 0.8186, 0.228, 0.8534], ["Mg", 0.4062, 0.5521, 0.7169], ["O", 0.3399, 0.2065, 0.7583], ["O", 0.5432, 0.5465, 0.7428], ["O", 0.24, 0.4526, 0.7466], ["O", 0.17, 0.8419, 0.9633], ["Mg", 0.3083, 0.2631, 0.6617], ["O", 0.3266, 0.1669, 0.9617], ["Mg", 0.2925, 0.5048, 0.6579], ["O", 0.8614, 0.3455, 0.914], ["Mg", 0.7984, 0.4286, 0.7762], ["Si", 0.978, 0.4805, 0.8944], ["O", 0.5039, 0.8177, 0.8619], ["Mg", 0.0391, 0.8714, 0.6615], ["Mg", 0.7635, 0.8903, 0.8243], ["O", 0.8412, 0.1731, 0.6386], ["O", 0.241, 0.6344, 0.8106], ["O", 0.6404, 0.9945, 0.6902], ["O", 0.9791, 0.881, 0.9089], ["Mg", 0.9976, 0.5838, 0.7154], ["O", 0.7312, 0.1766, 0.8107], ["O", 0.3237, 0.6743, 0.6361], ["Mg", 0.5258, 0.85, 0.9457], ["O", 0.5007, 0.2045, 0.9106], ["O", 0.8198, 0.1669, 0.9629], ["O", 0.6871, 0.358, 0.6379], ["Mg", 0.6319, 0.6528, 0.6596], ["O", 0.1153, 0.8931, 0.7959], ["Mg", 0.6652, 0.1739, 0.9362], ["Mg", 0.4391, 0.6874, 0.8268], ["O", 0.1586, 0.5502, 0.6866], ["Si", 0.1554, 0.6789, 0.6635], ["O", 0.4971, 0.0032, 0.6358], ["O", 0.6197, 0.3007, 0.7511], ["O", 0.9266, 0.4561, 0.8599], ["O", 0.5807, 0.9705, 0.9087], ["Mg", 0.219, 0.0737, 0.7205], ["O", 0.6771, 0.8359, 0.9647]]}, "structure_after_r2scan": {"lattice_angstrom": [[9.228, 5.328, 0.0], [-9.228, 5.328, 0.0], [0.0, 0.0, 45.614]], "sites_fractional": [["Si", 0.0076, 0.5082, 0.6021], ["Si", 0.1677, 0.8326, 0.5995], ["Si", 0.9956, 0.9952, 0.601], ["Si", 0.1644, 0.3279, 0.6008], ["Si", 0.3309, 0.6686, 0.5998], ["Si", 0.3369, 0.1652, 0.5992], ["Si", 0.4923, 0.4966, 0.6016], ["Si", 0.6649, 0.8318, 0.6016], ["Si", 0.4998, 0.0015, 0.6005], ["Si", 0.6665, 0.3349, 0.6009], ["Si", 0.8291, 0.6585, 0.6016], ["Si", 0.832, 0.1677, 0.6025], ["C", 0.1677, 0.6687, 0.5858], ["C", 0.3327, 0.9981, 0.5859], ["C", 0.1653, 0.1626, 0.5872], ["C", 0.3289, 0.4988, 0.5873], ["C", 0.5, 0.8335, 0.5871], ["C", 0.501, 0.3358, 0.5868], ["C", 0.6648, 0.6635, 0.5883], ["C", 0.8315, 0.0002, 0.5877], ["C", 0.6669, 0.1685, 0.5878], ["C", 0.8358, 0.4987, 0.5876], ["C", 0.9963, 0.8284, 0.5881], ["C", 0.0001, 0.3351, 0.5887], ["Si", 0.1668, 0.6668, 0.5451], ["Si", 0.3332, 0.9993, 0.5451], ["Si", 0.1661, 0.1658, 0.5457], ["Si", 0.3324, 0.4996, 0.5457], ["Si", 0.5, 0.8334, 0.5457], ["Si", 0.5006, 0.3343, 0.5456], ["Si", 0.6663, 0.6658, 0.5462], ["Si", 0.8327, 0.0002, 0.5461], ["Si", 0.667, 0.1671, 0.546], ["Si", 0.834, 0.4998, 0.5459], ["Si", 0.9988, 0.8321, 0.5459], ["Si", 0.9999, 0.3339, 0.5463], ["C", 0.1667, 0.5, 0.5319], ["C", 0.3333, 0.8333, 0.5319], ["C", 0.1667, 1.0, 0.5319], ["C", 0.3333, 0.3333, 0.5319], ["C", 0.5, 0.6667, 0.5319], ["C", 0.5, 0.1667, 0.5319], ["C", 0.6667, 0.5, 0.5319], ["C", 0.8333, 0.8333, 0.5319], ["C", 0.6667, 1.0, 0.5319], ["C", 0.8333, 0.3333, 0.5319], ["C", 0.0, 0.6667, 0.5319], ["C", 0.0, 0.1667, 0.5319], ["Si", 0.1667, 0.5, 0.4904], ["Si", 0.3333, 0.8333, 0.4904], ["Si", 0.1667, 1.0, 0.4904], ["Si", 0.3333, 0.3333, 0.4904], ["Si", 0.5, 0.6667, 0.4904], ["Si", 0.5, 0.1667, 0.4904], ["Si", 0.6667, 0.5, 0.4904], ["Si", 0.8333, 0.8333, 0.4904], ["Si", 0.6667, 1.0, 0.4904], ["Si", 0.8333, 0.3333, 0.4904], ["Si", 0.0, 0.6667, 0.4904], ["Si", 0.0, 0.1667, 0.4904], ["C", 0.1667, 0.6667, 0.4766], ["C", 0.3333, 0.0, 0.4766], ["C", 0.1667, 0.1667, 0.4766], ["C", 0.3333, 0.5, 0.4766], ["C", 0.5, 0.8333, 0.4766], ["C", 0.5, 0.3333, 0.4766], ["C", 0.6667, 0.6667, 0.4766], ["C", 0.8333, 0.0, 0.4766], ["C", 0.6667, 0.1667, 0.4766], ["C", 0.8333, 0.5, 0.4766], ["C", 0.0, 0.8333, 0.4766], ["C", 0.0, 0.3333, 0.4766], ["Si", 0.1667, 0.6667, 0.4352], ["Si", 0.3333, 0.0, 0.4352], ["Si", 0.1667, 0.1667, 0.4352], ["Si", 0.3333, 0.5, 0.4352], ["Si", 0.5, 0.8333, 0.4352], ["Si", 0.5, 0.3333, 0.4352], ["Si", 0.6667, 0.6667, 0.4352], ["Si", 0.8333, 0.0, 0.4352], ["Si", 0.6667, 0.1667, 0.4352], ["Si", 0.8333, 0.5, 0.4352], ["Si", 0.0, 0.8333, 0.4352], ["Si", 0.0, 0.3333, 0.4352], ["C", 1.0, 0.5, 0.4215], ["C", 0.1667, 0.8333, 0.4215], ["C", 0.0, 0.0, 0.4215], ["C", 0.1667, 0.3333, 0.4215], ["C", 0.3333, 0.6667, 0.4215], ["C", 0.3333, 0.1667, 0.4215], ["C", 0.5, 0.5, 0.4215], ["C", 0.6667, 0.8333, 0.4215], ["C", 0.5, 1.0, 0.4215], ["C", 0.6667, 0.3333, 0.4215], ["C", 0.8333, 0.6667, 0.4215], ["C", 0.8333, 0.1667, 0.4215], ["Si", 1.0, 0.5, 0.38], ["Si", 0.1667, 0.8333, 0.38], ["Si", 0.0, 0.0, 0.38], ["Si", 0.1667, 0.3333, 0.38], ["Si", 0.3333, 0.6667, 0.38], ["Si", 0.3333, 0.1667, 0.38], ["Si", 0.5, 0.5, 0.38], ["Si", 0.6667, 0.8333, 0.38], ["Si", 0.5, 1.0, 0.38], ["Si", 0.6667, 0.3333, 0.38], ["Si", 0.8333, 0.6667, 0.38], ["Si", 0.8333, 0.1667, 0.38], ["C", 0.1667, 0.6667, 0.3662], ["C", 0.3333, 0.0, 0.3662], ["C", 0.1667, 0.1667, 0.3662], ["C", 0.3333, 0.5, 0.3662], ["C", 0.5, 0.8333, 0.3662], ["C", 0.5, 0.3333, 0.3662], ["C", 0.6667, 0.6667, 0.3662], ["C", 0.8333, 0.0, 0.3662], ["C", 0.6667, 0.1667, 0.3662], ["C", 0.8333, 0.5, 0.3662], ["C", 0.0, 0.8333, 0.3662], ["C", 0.0, 0.3333, 0.3662], ["H", 0.1667, 0.6667, 0.3427], ["H", 0.3333, 0.0, 0.3427], ["H", 0.1667, 0.1667, 0.3427], ["H", 0.3333, 0.5, 0.3427], ["H", 0.5, 0.8333, 0.3427], ["H", 0.5, 0.3333, 0.3427], ["H", 0.6667, 0.6667, 0.3427], ["H", 0.8333, 0.0, 0.3427], ["H", 0.6667, 0.1667, 0.3427], ["H", 0.8333, 0.5, 0.3427], ["H", 0.0, 0.8333, 0.3427], ["H", 0.0, 0.3333, 0.3427], ["Si", 0.0036, 0.4978, 0.9998], ["Si", 0.1642, 0.8323, 0.9985], ["Si", 0.9962, 0.9975, 0.0004], ["Si", 0.1664, 0.3339, 0.0013], ["Si", 0.3357, 0.6699, 0.9992], ["Si", 0.3316, 0.1656, 0.9995], ["Si", 0.5033, 0.5006, 0.0012], ["Si", 0.6697, 0.8336, 0.0005], ["Si", 0.499, 0.0029, 0.9998], ["Si", 0.6671, 0.3345, 0.9991], ["Si", 0.8335, 0.6672, 0.9998], ["Si", 0.8296, 0.164, 0.9991], ["C", 0.168, 0.667, 0.013], ["C", 0.3323, 0.0003, 0.0132], ["C", 0.1663, 0.1661, 0.0133], ["C", 0.3343, 0.5017, 0.0136], ["C", 0.5015, 0.8363, 0.013], ["C", 0.4997, 0.3311, 0.0135], ["C", 0.668, 0.667, 0.0144], ["C", 0.8326, 0.0009, 0.0142], ["C", 0.6657, 0.1678, 0.0131], ["C", 0.8348, 0.4998, 0.0129], ["C", 0.9992, 0.8327, 0.0138], ["C", 0.9985, 0.33, 0.0139], ["Si", 0.1669, 0.6668, 0.0546], ["Si", 0.3331, 0.0001, 0.0548], ["Si", 0.1666, 0.1662, 0.0551], ["Si", 0.3333, 0.5006, 0.0551], ["Si", 0.5001, 0.834, 0.0548], ["Si", 0.5, 0.3323, 0.055], ["Si", 0.6673, 0.667, 0.0553], ["Si", 0.8331, 0.0003, 0.0552], ["Si", 0.6664, 0.1669, 0.0548], ["Si", 0.8335, 0.4999, 0.0547], ["Si", 0.9997, 0.8329, 0.0549], ["Si", 0.9994, 0.3323, 0.0551], ["C", 0.1667, 0.5, 0.0689], ["C", 0.3333, 0.8333, 0.0689], ["C", 0.1667, 1.0, 0.0689], ["C", 0.3333, 0.3333, 0.0689], ["C", 0.5, 0.6667, 0.0689], ["C", 0.5, 0.1667, 0.0689], ["C", 0.6667, 0.5, 0.0689], ["C", 0.8333, 0.8333, 0.0689], ["C", 0.6667, 1.0, 0.0689], ["C", 0.8333, 0.3333, 0.0689], ["C", 0.0, 0.6667, 0.0689], ["C", 0.0, 0.1667, 0.0689], ["Si", 0.1667, 0.5, 0.1104], ["Si", 0.3333, 0.8333, 0.1104], ["Si", 0.1667, 1.0, 0.1104], ["Si", 0.3333, 0.3333, 0.1104], ["Si", 0.5, 0.6667, 0.1104], ["Si", 0.5, 0.1667, 0.1104], ["Si", 0.6667, 0.5, 0.1104], ["Si", 0.8333, 0.8333, 0.1104], ["Si", 0.6667, 1.0, 0.1104], ["Si", 0.8333, 0.3333, 0.1104], ["Si", 0.0, 0.6667, 0.1104], ["Si", 0.0, 0.1667, 0.1104], ["C", 0.1667, 0.6667, 0.1242], ["C", 0.3333, 0.0, 0.1242], ["C", 0.1667, 0.1667, 0.1242], ["C", 0.3333, 0.5, 0.1242], ["C", 0.5, 0.8333, 0.1242], ["C", 0.5, 0.3333, 0.1242], ["C", 0.6667, 0.6667, 0.1242], ["C", 0.8333, 0.0, 0.1242], ["C", 0.6667, 0.1667, 0.1242], ["C", 0.8333, 0.5, 0.1242], ["C", 0.0, 0.8333, 0.1242], ["C", 0.0, 0.3333, 0.1242], ["Si", 0.1667, 0.6667, 0.1656], ["Si", 0.3333, 0.0, 0.1656], ["Si", 0.1667, 0.1667, 0.1656], ["Si", 0.3333, 0.5, 0.1656], ["Si", 0.5, 0.8333, 0.1656], ["Si", 0.5, 0.3333, 0.1656], ["Si", 0.6667, 0.6667, 0.1656], ["Si", 0.8333, 0.0, 0.1656], ["Si", 0.6667, 0.1667, 0.1656], ["Si", 0.8333, 0.5, 0.1656], ["Si", 0.0, 0.8333, 0.1656], ["Si", 0.0, 0.3333, 0.1656], ["C", 1.0, 0.5, 0.1793], ["C", 0.1667, 0.8333, 0.1793], ["C", 0.0, 0.0, 0.1793], ["C", 0.1667, 0.3333, 0.1793], ["C", 0.3333, 0.6667, 0.1793], ["C", 0.3333, 0.1667, 0.1793], ["C", 0.5, 0.5, 0.1793], ["C", 0.6667, 0.8333, 0.1793], ["C", 0.5, 1.0, 0.1793], ["C", 0.6667, 0.3333, 0.1793], ["C", 0.8333, 0.6667, 0.1793], ["C", 0.8333, 0.1667, 0.1793], ["Si", 1.0, 0.5, 0.2208], ["Si", 0.1667, 0.8333, 0.2208], ["Si", 0.0, 0.0, 0.2208], ["Si", 0.1667, 0.3333, 0.2208], ["Si", 0.3333, 0.6667, 0.2208], ["Si", 0.3333, 0.1667, 0.2208], ["Si", 0.5, 0.5, 0.2208], ["Si", 0.6667, 0.8333, 0.2208], ["Si", 0.5, 1.0, 0.2208], ["Si", 0.6667, 0.3333, 0.2208], ["Si", 0.8333, 0.6667, 0.2208], ["Si", 0.8333, 0.1667, 0.2208], ["C", 0.1667, 0.6667, 0.2346], ["C", 0.3333, 0.0, 0.2346], ["C", 0.1667, 0.1667, 0.2346], ["C", 0.3333, 0.5, 0.2346], ["C", 0.5, 0.8333, 0.2346], ["C", 0.5, 0.3333, 0.2346], ["C", 0.6667, 0.6667, 0.2346], ["C", 0.8333, 0.0, 0.2346], ["C", 0.6667, 0.1667, 0.2346], ["C", 0.8333, 0.5, 0.2346], ["C", 0.0, 0.8333, 0.2346], ["C", 0.0, 0.3333, 0.2346], ["H", 0.1667, 0.6667, 0.2581], ["H", 0.3333, 0.0, 0.2581], ["H", 0.1667, 0.1667, 0.2581], ["H", 0.3333, 0.5, 0.2581], ["H", 0.5, 0.8333, 0.2581], ["H", 0.5, 0.3333, 0.2581], ["H", 0.6667, 0.6667, 0.2581], ["H", 0.8333, 0.0, 0.2581], ["H", 0.6667, 0.1667, 0.2581], ["H", 0.8333, 0.5, 0.2581], ["H", 0.0, 0.8333, 0.2581], ["H", 0.0, 0.3333, 0.2581], ["O", 0.167, 0.315, 0.6373], ["Si", 0.4637, 0.1564, 0.7545], ["Mg", 0.4911, 0.3405, 0.9405], ["Mg", 0.3175, 0.8343, 0.7237], ["Si", 0.6379, 0.8853, 0.8856], ["O", 0.2004, 0.0602, 0.6801], ["O", 0.2998, 0.3884, 0.6911], ["O", 0.0748, 0.0618, 0.8489], ["Mg", 0.9731, 0.0345, 0.887], ["O", 0.7194, 0.6944, 0.8393], ["O", 0.3548, 0.6755, 0.9629], ["O", 0.7897, 0.7277, 0.7833], ["Mg", 0.5186, 0.118, 0.8257], ["O", 0.434, 0.2364, 0.8517], ["Mg", 0.9039, 0.045, 0.73], ["O", 0.9893, 0.9974, 0.9648], ["O", 0.9868, 0.9862, 0.6369], ["Si", 0.761, 0.4789, 0.6614], ["Si", 0.6049, 0.8553, 0.7094], ["O", 0.3564, 0.5002, 0.8553], ["O", 0.5161, 0.5147, 0.8027], ["O", 0.9559, 0.3644, 0.7815], ["O", 0.0234, 0.7627, 0.8623], ["O", 0.6512, 0.4525, 0.8796], ["Si", 0.0617, 0.7956, 0.8971], ["Mg", 0.262, 0.8287, 0.7974], ["O", 0.0482, 0.9945, 0.7442], ["Mg", 0.1455, 0.1564, 0.9453], ["O", 0.0018, 0.482, 0.9643], ["O", 0.308, 0.8204, 0.6798], ["O", 0.8728, 0.5703, 0.744], ["Mg", 0.8334, 0.8264, 0.9428], ["O", 0.667, 0.3388, 0.962], ["O", 0.3916, 0.4256, 0.9131], ["O", 0.742, 0.8529, 0.7237], ["Si", 0.8593, 0.192, 0.7883], ["O", 0.6685, 0.5199, 0.6842], ["O", 0.2186, 0.2552, 0.8073], ["Mg", 0.6733, 0.4874, 0.727], ["Mg", 0.3395, 0.0043, 0.6586], ["O", 0.6502, 0.818, 0.6371], ["Mg", 0.5394, 0.565, 0.8852], ["O", 0.9556, 0.1891, 0.6976], ["O", 0.2378, 0.8869, 0.9017], ["Mg", 0.4061, 0.9209, 0.8759], ["O", 0.8251, 0.403, 0.6838], ["Mg", 0.1584, 0.5447, 0.7729], ["O", 0.7587, 0.4981, 0.8121], ["Mg", 0.496, 0.8464, 0.6573], ["O", 0.4965, 0.8271, 0.7377], ["Mg", 0.7791, 0.1948, 0.6777], ["Si", 0.5549, 0.2739, 0.8779], ["O", 0.1683, 0.3354, 0.9645], ["Mg", 0.587, 0.967, 0.7723], ["O", 0.6592, 0.7651, 0.9032], ["Mg", 0.3203, 0.9877, 0.9415], ["O", 0.1713, 0.8301, 0.6362], ["O", 0.4651, 0.0552, 0.7819], ["Mg", 0.9914, 0.3093, 0.9423], ["Mg", 0.8574, 0.514, 0.9466], ["O", 0.0453, 0.2944, 0.847], ["O", 0.9768, 0.6233, 0.9097], ["Mg", 0.1544, 0.9317, 0.8392], ["O", 0.4986, 0.0076, 0.9627], ["Mg", 0.9878, 0.7746, 0.7635], ["Mg", 0.3943, 0.3709, 0.8324], ["Mg", 0.8302, 0.5781, 0.854], ["O", 0.9384, 0.1033, 0.8046], ["Mg", 0.641, 0.7388, 0.7609], ["O", 0.6283, 0.1829, 0.8642], ["O", 0.0331, 0.5468, 0.6376], ["Mg", 0.1258, 0.3701, 0.7094], ["Mg", 0.1553, 0.0768, 0.7802], ["O", 0.7879, 0.0029, 0.8675], ["Mg", 0.1529, 0.513, 0.8465], ["O", 0.342, 0.937, 0.8366], ["O", 0.3931, 0.0483, 0.7266], ["O", 0.5026, 0.4931, 0.9658], ["O", 0.3567, 0.1639, 0.6341], ["O", 0.5148, 0.7088, 0.6885], ["Si", 0.6946, 0.6074, 0.8081], ["Mg", 0.2209, 0.3737, 0.8894], ["O", 0.8306, 0.6644, 0.9638], ["O", 0.1431, 0.509, 0.8929], ["Mg", 0.9943, 0.1505, 0.6569], ["Si", 0.0758, 0.1851, 0.8283], ["O", 0.4692, 0.4914, 0.6376], ["Mg", 0.347, 0.5037, 0.9477], ["O", 0.0678, 0.2059, 0.9111], ["O", 0.1797, 0.7311, 0.7562], ["O", 0.5949, 0.8249, 0.7975], ["O", 0.0315, 0.7085, 0.6817], ["O", 0.8146, 0.6341, 0.6392], ["O", 0.7911, 0.0962, 0.7592], ["Mg", 0.3792, 0.4093, 0.7683], ["Mg", 0.8239, 0.2304, 0.8543], ["Mg", 0.4043, 0.5504, 0.7173], ["O", 0.3413, 0.2081, 0.7591], ["O", 0.5409, 0.5452, 0.743], ["O", 0.2384, 0.4548, 0.7469], ["O", 0.1687, 0.8394, 0.9636], ["Mg", 0.3112, 0.2667, 0.6612], ["O", 0.3258, 0.1648, 0.962], ["Mg", 0.2899, 0.5039, 0.658], ["O", 0.8638, 0.3462, 0.914], ["Mg", 0.8012, 0.4239, 0.7756], ["Si", 0.9801, 0.4819, 0.8945], ["O", 0.5114, 0.8145, 0.8608], ["Mg", 0.0429, 0.8764, 0.6621], ["Mg", 0.7587, 0.8949, 0.826], ["O", 0.8398, 0.1705, 0.6383], ["O", 0.246, 0.6328, 0.8114], ["O", 0.6349, 0.9924, 0.69], ["O", 0.9827, 0.8811, 0.9095], ["Mg", 0.976, 0.5579, 0.7098], ["O", 0.7346, 0.166, 0.812], ["O", 0.3197, 0.6727, 0.6364], ["Mg", 0.5239, 0.8474, 0.9463], ["O", 0.5037, 0.2054, 0.911], ["O", 0.8194, 0.1656, 0.9631], ["O", 0.6752, 0.3506, 0.6372], ["Mg", 0.6295, 0.6513, 0.6597], ["O", 0.118, 0.8967, 0.7973], ["Mg", 0.6654, 0.1735, 0.9371], ["Mg", 0.4437, 0.6802, 0.826], ["O", 0.1498, 0.5473, 0.687], ["Si", 0.1536, 0.6805, 0.6629], ["O", 0.496, 0.0018, 0.636], ["O", 0.6208, 0.3011, 0.7512], ["O", 0.9286, 0.4586, 0.8601], ["O", 0.576, 0.9616, 0.9085], ["Mg", 0.2241, 0.081, 0.7208], ["O", 0.6769, 0.8349, 0.9647]]}, "definitions": "The barrier for holes is the channel's valence edge less the insulator's, and that for electrons is the insulator's conduction edge less the channel's. By our own rule, the glass's valence edge passes over one filled level for every 20 anions, which in oxides usually puts it 0.2 to 0.7 eV under the highest, and with nitrogen can put it further. Its conduction edge passes over up to as many empty levels that are spread over fewer than ten atoms.", "run_times": ["r²SCAN and HSE06 on the channel's crystal (8 atoms): 8 s on 16 vCPUs (Intel Xeon).", "melt, quench and vibrations of the glass with PET-MAD, 6 runs (132 atoms): 2,830 to 3,625 s each on 4 vCPUs (AMD EPYC).", "r²SCAN relaxation of the glass in the DFT code, 6 runs (132 atoms): 139 to 285 s each on 16 vCPUs (AMD EPYC, Intel Xeon).", "levels of the glass in the DFT code, once with HSE06 and twice with dielectric-dependent PBE0, 6 runs (132 atoms): 309 to 537 s each on 16 vCPUs (AMD EPYC, Intel Xeon).", "melt and quench of the insulator on the channel with PET-MAD, 10 runs (301 atoms): 630 to 2,177 s each on 16 vCPUs (AMD EPYC, Intel Xeon).", "r²SCAN relaxation of the stack in the DFT code, 10 runs (397 atoms): 172 to 303 s each on 16 vCPUs (AMD EPYC, Intel Xeon)."]}